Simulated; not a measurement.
{"formula": "RuPtGaAl", "space_group": "F-43m", "property": "orbital make-up of the electronic states", "method": {"name": "r²SCAN, with Löwdin's projections of the states", "program": "our DFT code", "known_error": "In our tests on 61 crystals, our DFT code and VASP agreed within 0.05 eV on a centre and 1 point on a share nine times in ten, but another choice of orbitals often changes a share by 10 to 60% of itself, and typically moves a centre by 0.1 eV, or by 0.3 for an early metal's d and 0.7 for a metal's p."}, "notes": ["Our DFT code projects the states on free atoms' orbitals, made orthogonal by Löwdin's method, and our own script averages over energy, so counts and shares are approximate.", "A shell's centre is the mean energy of the middle 80% of its filled states, over all its element's atoms, and its marks are the means around their 10% and 90% points. Its count includes its share of the bonds, so a formally empty shell has one too.", "Energies are from the Fermi level, and states are counted down to −12 eV, or −17 for Ga 4s, Ga 4p and Al 3p. A shell may have gaps between its marks, so its centre is a mean and needn't be a level. Weight in a distant band can pull a mark far out, and the centre too.", "Densities of states are of both spins, and are converged to about 5%, except beside narrow peaks and in dips. Those at the Fermi level are averaged over about 0.1 eV, so beside a steep edge they take in its tail.", "The rest of the states lies in shells that aren't named, such as most elements' outer s, or in no orbital, as between the atoms. Most metals' empty p shells aren't projected on, so their neighbours' counts and shares take in part of that weight.", "These states are calculated without spin–orbit coupling, which would split Pt 5d."], "values": {"filled_shells": {"Ru 4d": {"electrons_per_atom": 7.7, "centre_eV": -2.94, "lower_mark_eV": -6.3, "upper_mark_eV": -1.5}, "Pt 5d": {"electrons_per_atom": 9.0, "centre_eV": -5.08, "lower_mark_eV": -7.1, "upper_mark_eV": -2.7}, "Ga 4s": {"electrons_per_atom": 0.9, "centre_eV": -8.94, "lower_mark_eV": -11.0, "upper_mark_eV": -5.1}, "Ga 4p": {"electrons_per_atom": 2.2, "centre_eV": -5.41, "lower_mark_eV": -8.9, "upper_mark_eV": -2.0}, "Al 3p": {"electrons_per_atom": 2.0, "centre_eV": -5.41, "lower_mark_eV": -9.9, "upper_mark_eV": -1.9}}, "states_at_the_fermi_level_per_eV_per_atom": 0.32, "mean_states_per_eV_per_atom_in_ranges_from_the_fermi_level": {"−1.5 to 0 eV": 0.2, "−0.3 to 0 eV": 0.21, "0 to 0.3 eV": 0.48, "0 to 1.5 eV": 0.5}, "shares_at_the_fermi_level_percent": {"Ru 4d": 51, "Pt 5d": 21, "Ga 4p": 11, "Al 3p": 9, "Ga 4s": 1, "the rest": 7}, "states_at_the_fermi_level_per_eV_per_atom_of_its_element": {"Ru 4d": 0.65, "Pt 5d": 0.27, "Ga 4s": 0.016, "Ga 4p": 0.13, "Al 3p": 0.12}}, "structure": {"cell": {"a": 6.036}, "sites": [["Ru", "4a", 0, 0, 0], ["Pt", "4b", 0.5, 0.5, 0.5], ["Ga", "4c", 0.25, 0.25, 0.25], ["Al", "4d", 0.75, 0.75, 0.75]], "relaxed_in": "r²SCAN", "starting_structure": "a calculated one from the Alexandria database"}, "ground_state": {"method": "r²SCAN", "program": "our DFT code", "energy_above_hull_meV_per_atom": 66, "magnetic_order": "none"}, "notes_on_the_results": {"notes": ["Within 1.5 eV of the Fermi level the density of states, per eV and atom and averaged over about 0.1 eV, is highest (0.91) at +0.35 eV. It stays above half of that from +0.18 to +0.78 eV. Within 1.5 eV of the Fermi level it is lowest (0.13) at −0.40 eV."]}, "run_times": {"this_property": ["Our DFT code, r²SCAN single point with density of states (4 atoms, 10×10×10 k-mesh, 19×19×19 k-mesh for the density of states): 20 s on 4 vCPUs (Intel Xeon)."]}}